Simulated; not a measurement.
{"formula": "Ir2S3", "space_group": "Pbcn", "property": "point defect", "of": {"defect": "interstitial Cu"}, "method": {"name": "r²SCAN supercell at one k-point, searched from several starting structures in PBEsol, corrected for its size, and set against HSE06's band edges", "program": "VASP 6.6.1, with our DFT code for the band edges and the permittivity, and pydefect 0.10.1 for the correction", "known_error": "This sort of defect wasn't checked systematically, but donors' levels deeper than 0.1 eV were 0.4 eV from measured ones on average, and anion vacancies' 0.6 eV; formation energies were 0.5 eV off for Schottky and Frenkel pairs, nearly all in halides, and a like calculation of neutral oxygen vacancies was 0.8 eV off."}, "notes": ["Charges from +3 to −1 were calculated, in a supercell of 80 atoms whose images lie 12.1 Å apart. There, at one mean-value k-point, away from Γ, VASP relaxed 14 defect structures with PBEsol, and then, with r²SCAN, the best at each charge that the defect held. A relaxation stops, often at its first step in the second functional, once it is predicted to gain under 4 meV more in the first or 8 meV in the second, and that gain is counted. One that runs out of steps may have up to 50 meV left. The size correction (after Kumagai and Oba) uses a static permittivity of 16.7 to 18.4 by axis.", "Only its likeliest places were calculated, so a lower one may have been missed. Only the nearest neighbours are listed, so longer bonds may be left out."], "caution": "Some of these results are doubtful; see the notes after them.", "structure": {"cell": {"a": 8.502, "b": 6.027, "c": 6.167}, "sites": [["Ir", "8d", 0.1078, 0.2493, 0.0297], ["S", "4c", 0, 0.5452, 0.25], ["S", "8d", 0.1502, 0.1093, 0.391]], "relaxed_in": "r²SCAN", "starting_structure": "a calculated one from the Materials Project"}, "values": {"host_band_gap_eV": 1.78, "stable_charges": [1, 0], "transition_levels": [{"charges": "+1/0", "above_valence_band_eV": 1.73, "below_conduction_band_eV": 0.05, "kind": "shallow donor"}], "formation_energy_with_fermi_level_at_valence_band_top_eV": {"+1": 1.77, "0": 3.49}, "formation_energy_with_fermi_level_in_mid_gap_eV": 2.66, "growth_for_these_energies": {"favours_the_defect": "most", "chemical_potentials_from_elements_at_0_K_eV": {"Cu": -0.1}, "in_equilibrium_with": ["elemental Ir", "solid CuIr₂S₄ from the Materials Project"]}}, "ground_state": {"method": "r²SCAN", "program": "our DFT code", "energy_above_hull_meV_per_atom": 0, "magnetic_order": "none"}, "notes_on_the_results": {"notes": ["Aligned by the mean electrostatic potential, HSE06's valence-band top lies 0.42 eV below r²SCAN's, and its conduction-band bottom 0.32 eV above r²SCAN's, whose gap is 1.04 eV with the supercell's settings. These values leave out spin–orbit coupling, which narrows the ground state's gap by 0.04 eV. Unless it is said below, a deep level stays put while those edges move, so its depth changes by that edge's shift.", "The level (+1/0) is shallow: no deeper state of its electron was found by a search that began in PBEsol, and a hydrogen-like model with a calculated band mass of 1.2 free-electron masses binds it by roughly 0.053 eV.", "At a charge of +1, it has 3 S at 2.06 to 2.34 Å and 2 Ir at 2.42 to 2.49 Å.", "From its element at 0 K, whatever else that would form, it costs 0.10 eV less.", "Where Cu has a partly filled d or f shell, its levels are less sure, since r²SCAN misplaces such a shell. This method can miss carriers that trap themselves on low-spin Co in its oxides, so it may miss one on Ir here, and a shallow level may in truth be deep.", "With the Fermi level at the valence-band top, the formation energy is 5.45 eV at a charge of −1. By these runs that charge is never stable, and in a larger cell the defect may not keep it.", "Another form of this crystal is 1 meV per atom lower, so this one may be unstable to a distortion that this supercell can't hold.", "The remaining notes are on the crystal's structure and ground state.", "At its size, the gap in r²SCAN is typically 20 to 40% too narrow, by our tests, and can be under half the real one."]}, "run_times": {"this_property": ["Our DFT code, r²SCAN single point (20 atoms, 36 k-points): 16 s on 4 vCPUs (AMD EPYC).", "Our DFT code, HSE06 single point with band energies (20 atoms, 64 k-points, bands at 3 k-points): 4.0 min on 16 vCPUs (AMD EPYC).", "Our DFT code, r²SCAN single point with band energies (20 atoms, 64 k-points, bands at 4 k-points): 18 s on 4 vCPUs (AMD EPYC).", "Our DFT code, r²SCAN DFPT Γ-point phonons, permittivity and Born charges with their ground state (20 atoms, 72 k-points, further k-points of its own for the field's response): 2.4 min on 16 vCPUs (AMD EPYC).", "pydefect, finite-size charge corrections, 15 runs: 2 to 3 s each on 4 vCPUs, summing to 39 s.", "Its runs, timed or not, include those on the perfect crystal, and any on an element, but not those behind its hull of competing phases."]}}